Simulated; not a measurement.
{"formula": "Na5LaW4O16", "space_group": "I4_1/a", "property": "Bader charges", "method": {"name": "r²SCAN, with Bader's analysis of the density", "program": "our DFT code", "known_error": "In our tests on over 100 crystals, our DFT code's and VASP's mean charges of an element differed by 0.01 e in the median, and by about 0.3 e at most, in perchlorates, where our DFT code's match a calculation with all the electrons."}, "notes": ["Sites are numbered by element in the order of the structure's list, and are given only where an element's atoms differ by 0.05 e or more.", "A Bader charge is not an oxidation state: in a salt it's usually smaller, and in an alloy it also counts how the atoms share the space.", "Our own script averages the atoms' charges, and gives any maximum of the density on a bond between two like atoms of a non-metal or metalloid to those atoms.", "The values leave out spin–orbit coupling.", "The remaining notes are on the crystal's structure and ground state.", "In a wide-gap oxide of Ti, V, Nb, Ta, Mo or W, the gap in r²SCAN is typically 0 to 15% below the measured edge of absorption, by our tests."], "values": {"mean_charges_e": {"Na": 0.9, "La": 2.29, "W": 2.95, "O": -1.16}, "charges_of_unlike_sites_e": {"O1": -1.16, "O2": -1.17, "O3": -1.2, "O4": -1.12}, "mean_basin_volumes_Å3": {"Na": 9.0, "La": 17.5, "W": 10.9, "O": 17.3}}, "structure": {"origin_choice": 2, "cell": {"a": 11.637, "c": 11.447}, "sites": [["Na", "4a", 0, 0.25, 0.125], ["Na", "16f", 0.1226, 0.0449, 0.8404], ["La", "4b", 0, 0.25, 0.625], ["W", "16f", 0.0973, 0.0691, 0.3572], ["O", "16f", 0.0268, 0.3989, 0.2727], ["O", "16f", 0.0607, 0.3677, 0.7972], ["O", "16f", 0.086, 0.4358, 0.5624], ["O", "16f", 0.183, 0.4663, 0.9877]], "relaxed_in": "r²SCAN", "starting_structure": "a calculated one from the Materials Project"}, "ground_state": {"method": "r²SCAN", "program": "our DFT code", "energy_above_hull_meV_per_atom": 8, "magnetic_order": "none"}, "run_times": {"this_property": ["Our DFT code, r²SCAN single point with Bader charges (52 atoms, 4×4×4 k-mesh): 38 s on 16 vCPUs (AMD EPYC)."]}}